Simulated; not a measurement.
{"formula": "CoGe2", "space_group": "Pnnm", "property": "plasma frequency and Fermi velocity", "method": {"name": "r²SCAN", "program": "The DFT code and BoltzTraP2 26.3.1", "known_error": "In our tests on 28 metals, its plasma frequencies missed the measured ones by 13% in the median and were mostly too high, most of all in the magnets Fe and FeSn, at 1.7 and 2.6 times the measured."}, "notes": ["BoltzTraP2 interpolated the bands from 360 irreducible k-points. The sums over the Fermi surface are at 300 K, without spin–orbit coupling. The plasma frequency is Drude's, unscreened. All electrons are taken to have one mean free path λ, which isn't calculated. Correlations that make electrons heavier are left out.", "These are the figures of the magnetic order that is given, and can change much with that order.", "The remaining notes are on the crystal's structure and ground state.", "r²SCAN puts the magnetic metals Cr, Fe and Co too low in energy beside many of their compounds, so one that has been made can seem unstable, most of all where that element is among its competing phases.", "r²SCAN can give a metal moments that are too large, or that the real one lacks, and can choose the wrong order."], "caution": "The crystal's structure or ground state is in some doubt; see the notes after the results.", "structure": {"cell": {"a": 5.366, "b": 5.843, "c": 2.952}, "sites": [["Co", "2a", 0, 0, 0], ["Ge", "4g", 0.3894, 0.1997, 0]], "relaxed_in": "r²SCAN", "starting_structure": "a calculated one from the Alexandria database"}, "values": {"plasma_frequency_eV": 4.65, "rms_fermi_velocity_1e5_m_per_s": 7.43, "resistivity_times_mean_free_path_1e-16_ohm_m2": 20.2, "lowest_plasma_frequency_eV": 3.53, "highest_plasma_frequency_eV": 5.91, "resistivity_times_mean_free_path_along_best_axis_1e-16_ohm_m2": 13.3, "resistivity_times_mean_free_path_along_worst_axis_1e-16_ohm_m2": 30.5, "spin_polarisation_of_current_percent": 96}, "ground_state": {"method": "r²SCAN", "program": "dft", "energy_above_hull_meV_per_atom": 144, "magnetic_order": "ferromagnetic"}, "notes_on_the_results": {"notes": ["The plasma frequency is 5.91 eV along a, 4.17 along c and 3.53 along b, with a root mean square of 4.65.", "The resistivity times λ is 13.3 × 10⁻¹⁶ Ω m² along a, 24.5 along c and 30.5 along b, with a harmonic mean of 20.2.", "The mean plasma frequency is 4.60 eV for the majority spin and 0.67 eV for the minority spin, which add in squares. In these sums the two spins have 0.15 and 0.08 states per eV and atom, with root-mean-square velocities of 9.19 and 1.79 × 10⁵ m/s. With one relaxation time, the current's spin polarisation is 96%, in favour of the majority spin.", "The remaining notes are on the crystal's structure and ground state.", "Another structure of this formula, one from the Materials Project in space group Cmce, lies 84 meV per atom below the crystal."]}, "run_times": {"this_property": ["r²SCAN single point with band energies, 3 runs (6 atoms, 1,008 k-points, spin-polarised): from 11 s (bands at 150 k-points) to 20 s (bands at 360 k-points) on 16 vCPUs, summing to 44 s.", "BoltzTraP2, band interpolation and Boltzmann transport, 2 runs (6 atoms, 7 bands): 15 s (150 irreducible k-points) and 17 s (360 irreducible k-points) on 4 vCPUs (Intel Xeon).", "Together these used 14 vCPU-minutes."]}}